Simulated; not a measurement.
{"material": "amorphous SiO₂/largely crystalline HfO₂ with an oxide layer of 75% Ta and 25% Mg", "family": "dipole layers between amorphous silica and largely crystalline hafnia", "design": {"dopant": "Mg", "codopant": "Ta", "share": 75}, "added_cations_1e14_per_cm2": {"Mg": 1.81, "Ta": 5.44}, "method": "Learned potentials made this structure. NEP89 quenched the two films, and PET-MAD relaxed them, and then, with every mass set to 25 u, melted the middle of the stack at 5000 K, held it at 3200 K for 4.5 ps, cooled it to 1400 K in 9 ps and then to 100 K, and relaxed it. r²SCAN at 500 eV (PAW, Γ point, dipole correction) then relaxed it for up to 12 steps, towards 0.12 eV/Å. Atoms tagged 0 stayed where the potentials put them, and those tagged 2 moved as one body. The undoped stacks' and crystalline oxides' values were calculated beforehand in the DFT code, with the same PAW files. A threshold shift is the vacuum step of a blank, which is the same stack with a layer of HfO₂, less this stack's.", "check_against_measurements": "This method missed its check: for six elements, differences between mean shifts were 0.32 V off, where 0.25 was allowed and predicting no change gives 0.44. That supports a large change's direction, and not its size. The other quantities are unchecked.", "limits": "There is no silicon channel, gate metal or fixed charge, and the layer was put at the interface by hand. The potentials have no explicit long-range electrostatics. PET-MAD's energies favour large dipoles more than r²SCAN's do, so it probably exaggerates differences between layers. The slab's free faces can set its gap. The melt's height is fixed by an assumed volume for each oxide, which the added thickness mostly repeats.", "note": "This is one small glass. Its step scatters from glass to glass by 0.6 to 1.2 V, depending on the layer, so only the mean of many is a prediction. A state's shares are as the DFT code divides it among the atoms, and another division would give other shares.", "zero_of_the_shifts": "The blank only adds HfO₂ to HfO₂, which should shift nothing, yet its vacuum step lies 0.26 ± 0.05 V from that of the stack with no layer, for an unknown cause. So the zero of these shifts is unsure by about that much, and those from the blank were mostly more negative than the measured ones. This layer's mean shift is negative from the blank and positive from the stack with no layer, so the calculation doesn't show which way it moves a threshold.", "threshold_shift_of_all_cells_V": {"mean": -0.148, "standard_error": 0.067, "cells": 127, "mean_from_the_stack_with_no_layer": 0.116}, "r2SCAN": {"vacuum_step_hafnia_less_silica_eV": -1.152, "slab_gap_eV": 4.068, "highest_filled_state_shares": {"Si": 0.0, "O": 0.97, "Hf": 0.03, "Ta": 0.01, "Mg": 0.0}, "lowest_empty_state_shares": {"Si": 0.0, "O": 0.39, "Hf": 0.6, "Ta": 0.01, "Mg": 0.0}, "threshold_shift_V": -0.643, "largest_force_left_eV_per_angstrom": 0.171, "dopants": {"Mg": {"effective_coordination_number": 3.63, "oxygen_bond_angstrom": 1.948, "share_of_its_oxygens_on_Si": 0.0, "share_of_its_oxygens_on_Hf": 0.57}, "Ta": {"effective_coordination_number": 4.72, "oxygen_bond_angstrom": 1.923, "share_of_its_oxygens_on_Si": 0.08, "share_of_its_oxygens_on_Hf": 0.68}}, "Si_O_Si_bridges": 47, "oxygens_on_one_Si": 2, "O_O_bonds": 0}, "structure_from_the_learned_potentials": {"cell_angstrom": [10.5, 10.5, 29.0], "elements": "Si O O Si O O Si O O O O O O O O O O O Si Si O Si O O O O Si Si O O Si O O Si Si O Si O Si Si O O O O Si Si O O O O O O O Si Si O O O Si Si Si O O Si O O O Si O O O Si O O O O Hf O O O O Hf O O O O Hf O O O O O O Hf O Hf O O Hf O O O O Hf Hf Hf Hf Hf O Hf Hf Hf Hf O Hf Hf Hf O Hf O O O O Hf O Hf O O O O O O O O O O Hf O O Hf O Hf O O O O O O Ta O O O Ta Ta O O O O Mg O Ta Mg O Ta Ta O O O O", "tags": "0010011010001101100100001001101110110010011110000110110111001001011101011112112111121122221212222122122211212111212211221112211122121222112221121111111111111111111111111", "positions_angstrom": [[9.808, 4.388, 5.851], [6.827, 3.411, 7.645], [2.786, 7.129, 11.432], [0.954, 9.727, 6.299], [6.502, 7.398, 5.303], [4.793, 6.773, 9.806], [2.966, 4.485, 8.973], [2.878, 5.903, 8.207], [8.588, 7.747, 9.594], [0.759, 0.532, 5.313], [5.803, 4.938, 5.855], [9.678, 7.114, 7.307], [9.628, 7.039, 11.878], [6.868, 0.552, 11.557], [9.866, 4.404, 7.466], [2.928, 8.302, 8.99], [4.554, 1.07, 18.434], [4.779, 7.23, 7.14], [6.358, 0.833, 6.287], [8.434, 0.354, 11.001], [8.28, 4.0, 5.457], [10.03, 7.358, 5.744], [0.396, 3.266, 5.359], [7.738, 0.859, 7.186], [6.11, 3.088, 12.06], [0.888, 8.255, 5.618], [6.811, 3.658, 6.049], [9.61, 8.194, 10.782], [2.881, 9.683, 11.163], [4.859, 0.7, 7.003], [10.418, 4.13, 8.974], [0.646, 8.48, 10.334], [1.117, 6.124, 18.38], [3.263, 0.778, 7.437], [5.812, 3.398, 8.876], [3.228, 4.728, 10.561], [3.914, 7.117, 8.483], [10.159, 9.804, 7.321], [5.748, 1.736, 11.228], [6.037, 6.415, 6.498], [4.265, 3.652, 8.464], [0.963, 2.704, 12.468], [4.19, 1.34, 11.448], [1.514, 3.858, 8.785], [3.98, 6.083, 11.063], [0.844, 1.93, 6.164], [7.196, 6.24, 7.657], [6.655, 10.052, 5.306], [10.175, 5.834, 5.177], [1.437, 1.193, 10.574], [6.221, 4.547, 9.91], [2.39, 1.992, 6.727], [9.409, 1.357, 11.788], [2.966, 0.683, 10.582], [7.415, 8.677, 5.7], [8.837, 9.392, 11.524], [10.038, 2.89, 9.951], [3.361, 0.827, 9.03], [9.21, 0.554, 7.833], [8.287, 7.394, 8.075], [0.243, 2.084, 11.189], [6.299, 2.237, 5.442], [8.869, 8.301, 5.056], [2.263, 8.365, 10.485], [10.222, 1.77, 7.363], [7.722, 5.273, 11.775], [5.98, 1.983, 9.64], [6.298, 4.618, 11.524], [7.6, 8.695, 7.342], [8.826, 0.407, 9.414], [2.43, 9.941, 6.967], [9.284, 5.524, 11.476], [9.101, 3.25, 14.887], [8.455, 1.111, 17.552], [6.391, 5.296, 20.361], [6.341, 9.021, 23.933], [8.083, 4.371, 19.665], [1.76, 7.7, 16.085], [2.843, 9.024, 23.935], [5.398, 0.914, 14.489], [9.92, 7.908, 20.327], [1.819, 9.494, 17.012], [3.78, 2.901, 16.145], [4.588, 6.619, 21.931], [1.038, 2.079, 14.974], [2.708, 5.383, 20.307], [4.586, 2.621, 23.507], [9.839, 6.582, 23.892], [1.09, 9.343, 22.122], [2.839, 3.769, 23.944], [3.876, 8.954, 17.611], [6.337, 1.328, 23.878], [5.414, 8.381, 14.71], [2.84, 10.458, 22.401], [1.082, 1.373, 21.922], [6.342, 10.459, 22.405], [4.585, 1.368, 21.921], [8.132, 6.384, 18.772], [9.841, 10.463, 22.408], [9.841, 9.026, 23.939], [10.349, 2.58, 19.533], [4.59, 9.341, 22.116], [8.09, 1.372, 21.925], [4.591, 7.875, 23.511], [4.613, 2.369, 19.834], [8.034, 0.882, 19.574], [1.087, 2.621, 23.512], [5.508, 8.177, 16.56], [6.334, 3.77, 23.934], [1.286, 7.435, 19.913], [8.014, 7.929, 20.029], [1.148, 4.125, 19.439], [8.092, 7.875, 23.512], [5.871, 7.989, 19.81], [6.338, 5.209, 22.411], [2.838, 5.21, 22.417], [4.635, 6.25, 19.701], [3.317, 7.865, 19.944], [1.09, 7.877, 23.517], [9.838, 1.33, 23.882], [10.291, 9.543, 16.529], [1.297, 9.224, 18.895], [6.238, 0.106, 20.297], [9.84, 5.212, 22.418], [8.093, 6.621, 21.93], [1.091, 0.927, 19.755], [9.79, 0.185, 20.345], [8.078, 9.444, 18.752], [8.09, 4.095, 22.125], [8.094, 9.344, 22.119], [2.537, 2.634, 19.824], [2.84, 6.582, 23.888], [8.378, 4.196, 17.706], [2.836, 1.328, 23.873], [1.089, 4.096, 22.13], [6.343, 6.579, 23.882], [4.497, 9.527, 19.48], [6.152, 2.674, 16.591], [4.585, 4.092, 22.119], [8.088, 2.623, 23.512], [9.837, 3.772, 23.944], [5.022, 4.519, 16.819], [4.655, 4.104, 18.772], [1.086, 6.624, 21.934], [5.238, 6.42, 17.751], [1.243, 4.862, 14.802], [5.122, 5.605, 12.107], [7.644, 7.906, 16.623], [2.027, 2.215, 16.464], [9.89, 6.066, 16.174], [6.947, 2.658, 19.706], [3.077, 0.485, 16.116], [8.481, 9.83, 16.679], [0.136, 3.599, 13.982], [1.258, 1.007, 17.728], [9.86, 5.342, 9.936], [2.963, 0.088, 20.352], [8.062, 10.214, 14.951], [8.108, 2.708, 16.429], [9.915, 5.003, 20.325], [8.2, 6.015, 16.85], [6.422, 9.865, 13.949], [6.727, 5.325, 15.897], [5.032, 1.148, 16.233], [1.494, 5.9, 16.416], [6.132, 10.132, 16.843], [3.317, 5.491, 16.333], [10.0, 4.67, 12.582], [1.381, 3.802, 17.396]]}, "structure_after_r2SCAN": {"cell_angstrom": [10.5, 10.5, 29.0], "elements": "Si O O Si O O Si O O O O O O O O O O O Si Si O Si O O O O Si Si O O Si O O Si Si O Si O Si Si O O O O Si Si O O O O O O O Si Si O O O Si Si Si O O Si O O O Si O O O Si O O O O Hf O O O O Hf O O O O Hf O O O O O O Hf O Hf O O Hf O O O O Hf Hf Hf Hf Hf O Hf Hf Hf Hf O Hf Hf Hf O Hf O O O O Hf O Hf O O O O O O O O O O Hf O O Hf O Hf O O O O O O Ta O O O Ta Ta O O O O Mg O Ta Mg O Ta Ta O O O O", "tags": "0010011010001101100100001001101110110010011110000110110111001001011101011112112111121122221212222122122211212111212211221112211122121222112221121111111111111111111111111", "positions_angstrom": [[9.808, 4.388, 5.851], [6.827, 3.411, 7.645], [2.927, 7.106, 11.491], [0.954, 9.727, 6.299], [6.502, 7.398, 5.303], [4.85, 6.768, 9.765], [2.991, 4.501, 9.004], [2.878, 5.903, 8.207], [8.607, 7.759, 9.591], [0.759, 0.532, 5.313], [5.803, 4.938, 5.855], [9.678, 7.114, 7.307], [9.347, 6.998, 11.95], [6.92, 0.573, 11.418], [9.866, 4.404, 7.466], [2.893, 8.258, 9.042], [5.824, 0.876, 18.13], [4.779, 7.23, 7.14], [6.358, 0.833, 6.287], [8.472, 0.368, 10.967], [8.28, 4.0, 5.457], [10.03, 7.358, 5.744], [0.396, 3.266, 5.359], [7.738, 0.859, 7.186], [6.04, 3.025, 12.062], [0.888, 8.255, 5.618], [6.811, 3.658, 6.049], [9.557, 8.13, 10.856], [2.869, 9.645, 11.194], [4.859, 0.7, 7.003], [10.436, 4.139, 8.978], [0.639, 8.322, 10.521], [2.454, 5.993, 18.068], [3.263, 0.778, 7.437], [5.82, 3.409, 8.885], [3.335, 4.744, 10.578], [3.914, 7.117, 8.483], [10.159, 9.804, 7.321], [5.727, 1.687, 11.197], [6.037, 6.415, 6.498], [4.265, 3.652, 8.464], [1.206, 2.796, 12.065], [4.167, 1.29, 11.426], [1.537, 3.861, 8.843], [4.129, 6.081, 11.077], [0.844, 1.93, 6.164], [7.196, 6.24, 7.657], [6.655, 10.052, 5.306], [10.175, 5.834, 5.177], [1.375, 1.011, 10.423], [6.333, 4.521, 9.928], [2.39, 1.992, 6.727], [9.496, 1.339, 11.742], [2.949, 0.618, 10.557], [7.415, 8.677, 5.7], [8.801, 9.392, 11.592], [9.995, 2.83, 9.832], [3.395, 0.788, 9.024], [9.21, 0.554, 7.833], [8.287, 7.394, 8.075], [0.282, 2.032, 11.02], [6.299, 2.237, 5.442], [8.869, 8.301, 5.056], [2.277, 8.294, 10.566], [10.222, 1.77, 7.363], [7.971, 4.81, 11.903], [5.934, 1.984, 9.616], [6.436, 4.517, 11.546], [7.6, 8.695, 7.342], [8.879, 0.331, 9.403], [2.43, 9.941, 6.967], [9.45, 5.419, 11.637], [10.289, 3.134, 14.829], [9.717, 0.903, 17.294], [7.729, 5.153, 20.091], [7.692, 8.886, 23.66], [9.415, 4.199, 19.424], [3.034, 7.566, 15.742], [4.194, 8.888, 23.661], [6.647, 0.593, 14.254], [11.255, 7.783, 20.06], [3.084, 9.348, 16.718], [4.993, 2.688, 15.901], [5.939, 6.483, 21.657], [2.29, 2.189, 14.489], [4.031, 5.23, 20.018], [5.937, 2.485, 23.233], [11.19, 6.447, 23.618], [2.44, 9.207, 21.848], [4.19, 3.634, 23.671], [5.119, 8.798, 17.308], [7.688, 1.192, 23.604], [6.637, 8.103, 14.462], [4.191, 10.322, 22.128], [2.433, 1.237, 21.648], [7.692, 10.323, 22.131], [5.936, 1.232, 21.648], [9.456, 6.2, 18.504], [11.192, 10.327, 22.134], [11.192, 8.89, 23.666], [11.676, 2.455, 19.226], [5.942, 9.205, 21.842], [9.441, 1.236, 21.652], [5.942, 7.739, 23.238], [5.913, 2.146, 19.554], [9.358, 0.701, 19.315], [2.438, 2.485, 23.238], [6.753, 7.965, 16.305], [7.685, 3.634, 23.661], [2.607, 7.289, 19.62], [9.347, 7.72, 19.76], [2.473, 3.983, 19.102], [9.443, 7.739, 23.239], [7.19, 7.83, 19.477], [7.689, 5.074, 22.137], [4.189, 5.074, 22.144], [5.952, 6.076, 19.437], [4.637, 7.722, 19.684], [2.441, 7.741, 23.243], [11.189, 1.194, 23.609], [11.535, 9.317, 16.313], [2.642, 9.106, 18.625], [7.535, -0.028, 20.021], [11.191, 5.077, 22.144], [9.444, 6.485, 21.656], [2.426, 0.793, 19.434], [11.143, 0.058, 20.068], [9.387, 9.262, 18.524], [9.441, 3.959, 21.851], [9.445, 9.208, 21.846], [3.843, 2.49, 19.5], [4.191, 6.446, 23.614], [9.591, 4.009, 17.468], [4.186, 1.192, 23.599], [2.44, 3.96, 21.856], [7.694, 6.443, 23.609], [5.81, 9.354, 19.181], [7.342, 2.449, 16.29], [5.936, 3.956, 21.846], [9.439, 2.488, 23.238], [11.188, 3.636, 23.67], [6.248, 4.304, 16.548], [5.977, 3.899, 18.51], [2.437, 6.488, 21.66], [6.449, 6.221, 17.476], [2.4, 4.919, 14.362], [5.331, 5.62, 12.069], [8.883, 7.701, 16.388], [3.202, 2.084, 16.051], [11.132, 5.853, 15.939], [8.284, 2.483, 19.441], [4.251, 0.326, 15.737], [9.724, 9.61, 16.437], [1.084, 3.701, 13.743], [2.486, 0.879, 17.38], [9.97, 5.298, 10.053], [4.327, -0.015, 20.073], [9.311, 9.955, 14.707], [9.268, 2.492, 16.28], [11.266, 4.867, 20.047], [9.434, 5.803, 16.588], [7.698, 9.533, 13.684], [7.949, 5.114, 15.642], [6.23, 0.908, 15.968], [2.759, 5.779, 16.072], [7.383, 9.919, 16.621], [4.554, 5.274, 15.996], [10.484, 4.903, 12.719], [2.61, 3.651, 17.035]]}, "run_times": ["melt and quench of 2 cells with the learned potential PET-MAD, 64 runs (169 atoms): 2,224 to 4,476 s each on 4 vCPUs (AMD EPYC, Intel Xeon).", "r²SCAN relaxation, 128 runs (169 atoms): 119 to 1,225 s each on 16 vCPUs (AMD EPYC, Intel Xeon).", "HSE06 single point, 4 runs (169 atoms): 440 to 830 s each on 16 vCPUs (AMD EPYC, Intel Xeon)."]}